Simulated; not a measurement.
{"formula": "C12H8FeN10", "space_group": "C2/m", "property": "lattice thermal conductivity", "of": {"temperature_K": 600}, "method": {"name": "the phonons' Boltzmann equation by relaxation times, with three-phonon and isotope scattering, and wave-like tunnelling between branches, on forces from r²SCAN+rVV10", "program": "The DFT code and phono3py 4.13, with our own scripts for the force constants", "known_error": "In our tests near 300 K, some in PBEsol, crystals that were too anharmonic for this method or had imaginary modes came out at 0.3 to 4 times the measured value."}, "notes": ["Hydrogen's zero-point motion is large, and its effect on the force constants is left out. An element's sites are numbered in the order in which the structure lists them.", "Wavevectors q are in the reciprocal axes of the conventional cell.", "The remaining notes are on the crystal's structure and ground state.", "The gap in r²SCAN+rVV10 is typically 20 to 30% too narrow, by our tests."], "caution": "Some of these results are doubtful; see the notes after them.", "structure": {"cell": {"a": 16.373, "b": 7.068, "c": 6.186, "beta": 106.56}, "sites": [["Fe", "2a", 0, 0, 0], ["C", "4i", 0.1249, 0, 0.7529], ["C", "4i", 0.2048, 0, 0.7173], ["C", "4i", 0.2586, 0, 0.1149], ["C", "4i", 0.2746, 0, 0.9059], ["C", "8j", 0.0541, 0.3427, 0.3058], ["N", "4i", 0.114, 0, 0.9596], ["N", "4i", 0.1809, 0, 0.1418], ["N", "4i", 0.4187, 0, 0.5894], ["N", "8j", 0.0336, 0.1967, 0.2207], ["H", "4i", 0.0673, 0, 0.6141], ["H", "4i", 0.2092, 0, 0.5454], ["H", "4i", 0.3101, 0, 0.2708], ["H", "4i", 0.3393, 0, 0.895]], "relaxed_in": "r²SCAN+rVV10", "starting_structure": "a measured one from the Crystallography Open Database"}, "values": {"conductivity_W_per_m_K": null}, "ground_state": {"method": "r²SCAN+rVV10", "program": "dft", "energy_above_hull_meV_per_atom": 322, "magnetic_order": "none"}, "notes_on_the_results": {"notes": ["The conductivity isn't settled, since the fitted force constants give imaginary phonons, among them one of 10i cm⁻¹ at q = (1, 0, 1/2) (in the Brillouin zone of C2/m), moving the atoms mostly along b, with 79% of its kinetic energy on C (35% on C4 and 22% on C3) and 11% on N, so the crystal may be unstable at 0 K in this method, though the error from the fit or the k-points can be as large in a soft mode.", "With the imaginary modes simply left out, phono3py gives 1.6 W/(m K) at 600 K, as a mean over directions, with principal values from 1.1 to 2.4. That is by relaxation times and tunnelling, and without four-phonon scattering. It may be far off, and counts as no value. In our test in DFT, five real crystals with modes of up to 110i cm⁻¹ came out at 0.3 to 1.9 times their measured conductivities.", "In its harmonic spectrum, by frozen waves, a mode at Γ or on the zone's boundary is too soft, beside the calculation's noise, to be sure of its frequency or that it's real.", "The remaining notes are on the crystal's structure and ground state.", "Its volume ends 12% smaller than in the measured structure from which it began. The calculation leaves out thermal and zero-point expansion.", "An atom of Fe has a shortest bond of 1.92 Å, against 2.15 in the starting structure. So it may have ended in a lower spin state than the real crystal's, and then the structure, moments and gap aren't the real one's."]}, "run_times": {"this_property": ["Drawing of randomly displaced supercells: 4 s on 4 vCPUs (AMD EPYC).", "r²SCAN+rVV10 single point, 74 runs: from 7 s (124 atoms, 4 k-points) to 35 s (155 atoms, 2×2×2 k-mesh) on 16 vCPUs (AMD EPYC), summing to 20 min.", "r²SCAN DFPT permittivity and Born charges with their ground state (31 atoms, 48 k-points, further k-points of its own for the field's response): 28 s on 16 vCPUs (AMD EPYC).", "phono3py, harmonic phonons, after a fit of force constants to given forces (31 atoms, 150 q-points): 4.4 min on 16 vCPUs (AMD EPYC).", "phono3py, phonon Boltzmann transport by relaxation times with three-phonon scattering, after a fit of force constants to given forces (31 atoms, 150 q-points): 7.0 min on 16 vCPUs (AMD EPYC).", "Together these used 8.4 vCPU-hours."]}}